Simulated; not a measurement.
{"material": "Li(110) on PtCoO₂(11−20) (delafossite structure)", "family": "metal films on ceramics with which they would react", "design": {"metal": "Li(110)", "substrate": "PtCoO2(11-20)"}, "interface": "Li(110) on PtCoO₂(11−20) (delafossite structure)", "metal_structure": "bcc", "model": "A clean film on a clean face, at 0 K. It is strained to a common cell with at least six of its atoms to a layer, and never to a smaller one or a multiple of that, even where the two lattices match, so it usually meets the face at many different sites. The work of adhesion is the work to part them, or twice the metal's surface energy if that is less. The contact angle follows from it by the Young–Dupré equation.", "method": "r²SCAN+rVV10 with PAW at 450 eV, in the DFT code. The learned potential PET-MAD searched for the face's reconstruction and the film's placing, and DFT relaxed the lowest that it found, with the ceramic's lower half held and the film's outer layers rigid. There is no dipole correction. Each material's crystal and surface energy, and an insulator's band edges, were calculated once beforehand, and aren't among this design's timed runs.", "check_against_measurements": {"summary": "This method failed its check. On 45 pairs that would react, changes in the work of adhesion were 1.3 J/m² from those of liquid drops, mostly read at second hand, where 0.45 was allowed and predicting none gives 0.94. Under half of the large changes had the right sign. The drops' works were divided by 0.78, for temperature. A real drop lies on the products of its reaction, while this film lies on the unreacted crystal. The angle was not scored, and the height and any barrier are unchecked.", "properties": {}}, "caution": "Some of these results are doubtful; see the notes after them.", "work_of_adhesion_J_per_m2": 1.1, "work_to_part_J_per_m2": 2.87, "work_to_part_before_sides_relax_J_per_m2": 3.83, "work_to_part_by_PET_MAD_J_per_m2": 2.69, "given_back_as_sides_relax_J_per_m2": {"film": 0.52, "ceramic": 0.44}, "contact_angle_degrees": 0, "metal_surface_energy_J_per_m2": 0.55, "ceramic_surface_energy_mean_of_both_faces_J_per_m2": 2.42, "first_layer_above_highest_ceramic_atom_angstrom": 0.99, "first_layer_to_nearest_ceramic_atom": {"Li–Co": {"least_angstrom": 2.27, "mean_angstrom": 2.49, "film_atoms": 10, "film_atoms_near_the_least": 9, "near_means_within_angstrom": 0.35}, "Li–Pt": {"least_angstrom": 2.38, "mean_angstrom": 2.51, "film_atoms": 10, "film_atoms_near_the_least": 8, "near_means_within_angstrom": 0.35}, "Li–O": {"least_angstrom": 1.74, "mean_angstrom": 1.99, "film_atoms": 10, "film_atoms_near_the_least": 9, "near_means_within_angstrom": 0.35}}, "in_the_top_angstrom_of_a_cell_of_the_bare_face": "2 O, 1 Co and 1 Pt", "area_angstrom2": 86.5, "film_principal_strains": [0.0226, -0.0089], "angle_as_laid_between_film_shortest_in_plane_bond_and_face_shortest_repeat_degrees": 36.1, "k_mesh": [5, 2, 1], "crystals": ["PtCoO₂ is indexed in R-3m, with a = 2.811 Å, c = 17.763 Å, as DFT relaxed it. It started from the Materials Project's entry mp-19210, which PET-MAD relaxed first."], "structure_relaxed_by_PET_MAD": {"cell_angstrom": [[4.869, 0.0, 0.0], [0.0, 17.763, 0.0], [0.0, 0.0, 26.612]], "elements": ["Co", "Co", "Co", "Pt", "Pt", "Pt", "O", "O", "O", "O", "O", "O", "Co", "Co", "Co", "Pt", "Pt", "Pt", "O", "O", "O", "O", "O", "O", "Co", "Co", "Co", "Pt", "Pt", "Pt", "O", "O", "O", "O", "O", "O", "Co", "Co", "Co", "Pt", "Pt", "Pt", "O", "O", "O", "O", "O", "O", "Co", "Co", "Co", "Pt", "Pt", "Pt", "O", "O", "O", "O", "O", "O", "Co", "Co", "Co", "Pt", "Pt", "Pt", "O", "O", "O", "O", "O", "O", "Li", "Li", "Li", "Li", "Li", "Li", "Li", "Li", "Li", "Li", "Li", "Li", "Li", "Li", "Li", "Li", "Li", "Li", "Li", "Li", "Li", "Li", "Li", "Li", "Li", "Li", "Li", "Li", "Li", "Li", "Li", "Li", "Li", "Li", "Li", "Li", "Li", "Li", "Li", "Li"], "positions_angstrom": [[4.06, 2.964, 5.564], [2.437, 8.886, 5.564], [0.813, 14.807, 5.564], [2.437, 0.004, 5.669], [0.814, 5.925, 5.669], [4.06, 11.846, 5.669], [0.752, 3.955, 5.501], [3.998, 9.876, 5.501], [2.375, 15.797, 5.501], [2.497, 1.975, 5.5], [0.874, 7.896, 5.5], [4.12, 13.817, 5.5], [1.624, 2.963, 6.836], [0.001, 8.884, 6.836], [3.247, 14.805, 6.836], [0.002, 0.002, 6.892], [3.248, 5.923, 6.892], [1.625, 11.844, 6.892], [3.232, 3.935, 6.9], [1.609, 9.856, 6.9], [4.855, 15.777, 6.9], [0.016, 1.99, 6.898], [3.262, 7.911, 6.898], [1.639, 13.832, 6.898], [4.058, 2.96, 8.314], [2.435, 8.882, 8.314], [0.812, 14.803, 8.314], [2.435, 0.0, 8.314], [0.812, 5.921, 8.314], [4.058, 11.842, 8.314], [0.812, 3.927, 8.314], [4.058, 9.848, 8.314], [2.435, 15.77, 8.314], [2.435, 1.994, 8.314], [0.812, 7.915, 8.314], [4.058, 13.836, 8.314], [1.624, 2.96, 9.738], [-0.039, 8.883, 9.743], [3.285, 14.803, 9.74], [0.022, -0.003, 9.705], [3.225, 5.924, 9.702], [1.622, 11.844, 9.717], [3.253, 3.913, 9.73], [1.595, 9.835, 9.715], [0.043, 15.759, 9.742], [-0.003, 2.006, 9.733], [3.205, 7.928, 9.742], [1.652, 13.852, 9.715], [4.059, 2.96, 11.175], [2.346, 8.916, 11.173], [0.903, 14.779, 11.168], [2.487, -0.009, 11.073], [0.763, 5.932, 11.06], [4.053, 11.844, 11.056], [0.799, 3.938, 11.163], [3.966, 9.867, 11.113], [2.531, 15.761, 11.22], [2.45, 1.982, 11.162], [0.725, 7.927, 11.215], [4.149, 13.823, 11.116], [1.628, 2.959, 12.648], [-0.153, 9.079, 12.692], [3.417, 14.624, 12.674], [0.069, -0.023, 12.47], [3.186, 5.972, 12.443], [1.602, 11.851, 12.558], [3.244, 3.964, 12.573], [1.452, 9.908, 12.492], [5.04, 15.71, 12.676], [-0.002, 1.979, 12.621], [3.086, 8.002, 12.694], [1.796, 13.792, 12.484], [3.14, 1.354, 13.175], [7.565, 4.401, 14.276], [4.96, 4.549, 13.116], [6.18, 7.278, 13.073], [3.782, 7.4, 14.3], [7.291, 9.462, 13.867], [3.983, 11.78, 13.561], [5.593, 14.113, 13.824], [4.436, 16.316, 14.315], [6.807, -1.395, 13.108], [2.69, -0.648, 16.16], [5.385, 1.599, 14.429], [2.814, 2.455, 16.222], [5.421, 4.42, 16.148], [3.102, 6.158, 16.523], [5.831, 8.078, 16.146], [3.694, 9.874, 16.269], [6.045, 11.592, 15.486], [3.148, 13.836, 15.482], [5.51, 15.054, 16.61], [3.195, 0.914, 18.656], [5.63, 2.691, 18.656], [3.195, 4.467, 18.656], [5.63, 6.243, 18.656], [3.195, 8.02, 18.656], [5.63, 9.796, 18.656], [3.195, 11.572, 18.656], [5.63, 13.349, 18.656], [3.195, 15.125, 18.656], [5.63, -0.862, 18.656], [3.195, -0.862, 21.112], [5.63, 0.914, 21.112], [3.195, 2.691, 21.112], [5.63, 4.467, 21.112], [3.195, 6.243, 21.112], [5.63, 8.02, 21.112], [3.195, 9.796, 21.112], [5.63, 11.572, 21.112], [3.195, 13.349, 21.112], [5.63, 15.125, 21.112]]}, "structure_relaxed_by_DFT": {"cell_angstrom": [[4.869, 0.0, 0.0], [0.0, 17.763, 0.0], [0.0, 0.0, 26.612]], "elements": ["Co", "Co", "Co", "Pt", "Pt", "Pt", "O", "O", "O", "O", "O", "O", "Co", "Co", "Co", "Pt", "Pt", "Pt", "O", "O", "O", "O", "O", "O", "Co", "Co", "Co", "Pt", "Pt", "Pt", "O", "O", "O", "O", "O", "O", "Co", "Co", "Co", "Pt", "Pt", "Pt", "O", "O", "O", "O", "O", "O", "Co", "Co", "Co", "Pt", "Pt", "Pt", "O", "O", "O", "O", "O", "O", "Co", "Co", "Co", "Pt", "Pt", "Pt", "O", "O", "O", "O", "O", "O", "Li", "Li", "Li", "Li", "Li", "Li", "Li", "Li", "Li", "Li", "Li", "Li", "Li", "Li", "Li", "Li", "Li", "Li", "Li", "Li", "Li", "Li", "Li", "Li", "Li", "Li", "Li", "Li", "Li", "Li", "Li", "Li", "Li", "Li", "Li", "Li", "Li", "Li", "Li", "Li"], "positions_angstrom": [[4.06, 2.964, 5.564], [2.437, 8.886, 5.564], [0.813, 14.807, 5.564], [2.437, 0.004, 5.669], [0.814, 5.925, 5.669], [4.06, 11.846, 5.669], [0.752, 3.955, 5.501], [3.998, 9.876, 5.501], [2.375, 15.797, 5.501], [2.497, 1.975, 5.5], [0.874, 7.896, 5.5], [4.12, 13.817, 5.5], [1.624, 2.963, 6.836], [0.001, 8.884, 6.836], [3.247, 14.805, 6.836], [0.002, 0.002, 6.892], [3.248, 5.923, 6.892], [1.625, 11.844, 6.892], [3.232, 3.935, 6.9], [1.609, 9.856, 6.9], [4.855, 15.777, 6.9], [0.016, 1.99, 6.898], [3.262, 7.911, 6.898], [1.639, 13.832, 6.898], [4.058, 2.96, 8.314], [2.435, 8.882, 8.314], [0.812, 14.803, 8.314], [2.435, 0.0, 8.314], [0.812, 5.921, 8.314], [4.058, 11.842, 8.314], [0.812, 3.927, 8.314], [4.058, 9.848, 8.314], [2.435, 15.77, 8.314], [2.435, 1.994, 8.314], [0.812, 7.915, 8.314], [4.058, 13.836, 8.314], [1.624, 2.964, 9.73], [-0.037, 8.882, 9.733], [3.285, 14.809, 9.737], [0.022, -0.0, 9.693], [3.231, 5.925, 9.687], [1.624, 11.846, 9.708], [3.252, 3.925, 9.723], [1.592, 9.845, 9.707], [0.039, 15.768, 9.737], [-0.0, 2.0, 9.728], [3.209, 7.92, 9.737], [1.654, 13.846, 9.713], [4.059, 2.966, 11.17], [2.345, 8.92, 11.16], [0.906, 14.784, 11.164], [2.479, 0.012, 11.04], [0.777, 5.928, 11.047], [4.056, 11.848, 11.051], [0.8, 3.936, 11.136], [3.967, 9.867, 11.086], [2.516, 15.782, 11.173], [2.448, 1.999, 11.136], [0.735, 7.922, 11.183], [4.149, 13.834, 11.102], [1.623, 2.966, 12.66], [-0.162, 9.123, 12.672], [3.434, 14.586, 12.687], [0.063, -0.016, 12.458], [3.197, 5.982, 12.43], [1.606, 11.857, 12.525], [3.247, 3.963, 12.568], [1.452, 9.907, 12.483], [5.043, 15.696, 12.694], [-0.008, 1.994, 12.623], [3.088, 8.024, 12.694], [1.802, 13.806, 12.488], [3.142, 1.351, 13.215], [7.596, 4.392, 14.28], [4.955, 4.561, 13.172], [6.179, 7.299, 13.094], [3.778, 7.435, 14.31], [7.293, 9.504, 13.87], [3.984, 11.911, 13.634], [5.66, 14.162, 13.865], [4.477, 16.327, 14.348], [6.828, -1.394, 13.055], [2.558, -0.635, 16.097], [5.366, 1.613, 14.45], [2.808, 2.502, 16.25], [5.442, 4.459, 16.155], [3.117, 6.151, 16.524], [5.833, 8.057, 16.203], [3.648, 9.844, 16.298], [6.026, 11.567, 15.46], [3.17, 13.806, 15.621], [5.51, 14.98, 16.576], [3.19, 0.9, 18.636], [5.625, 2.677, 18.636], [3.19, 4.453, 18.636], [5.625, 6.229, 18.636], [3.19, 8.006, 18.636], [5.625, 9.782, 18.636], [3.19, 11.558, 18.636], [5.625, 13.335, 18.636], [3.19, 15.111, 18.636], [5.625, -0.876, 18.636], [3.19, -0.876, 21.092], [5.625, 0.9, 21.092], [3.19, 2.677, 21.092], [5.625, 4.453, 21.092], [3.19, 6.229, 21.092], [5.625, 8.006, 21.092], [3.19, 9.782, 21.092], [5.625, 11.558, 21.092], [3.19, 13.335, 21.092], [5.625, 15.111, 21.092]]}, "work_of_adhesion_is_capped": "The calculated work to part is larger than the metal's own work of cohesion, so the work of adhesion is the latter. The work to part is the interface's, and a margin of under about 0.1 J/m² doesn't settle which would break first.", "notes_on_the_results": {"known_limit": "There is no Hubbard U, and no spin unless the metal is a magnet, so the oxide's metal ions at the cut face may be poorly described. ", "warnings": ["The first layer's atoms have moved sideways against one another by 1.0 Å in rms, so that layer has turned or rearranged under the rest of the film, and the results are for that structure. In PET-MAD this placing takes 2.69 J/m² to part, against a median of 2.66 for all 16.", "In every placing that PET-MAD tried, some atom left its layer, so this interface is not abrupt.", "By PET-MAD's energies of known phases, these two would react, by 0.94 eV an atom. This is their contact before any new phase has grown."]}, "run_times": ["search of a film's placings with PET-MAD (112 atoms): 170 s on 16 vCPUs (AMD EPYC).", "r²SCAN+rVV10 relaxation of a slab, 6 runs (40 to 112 atoms): 35 to 926 s each on 16 vCPUs (Intel Xeon)."]}